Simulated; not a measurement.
{"formula": "CrNi9Sb2", "space_group": "P4/mmm", "property": "magnetic ground state among collinear orders", "method": {"name": "r²SCAN", "program": "dft", "known_error": "On metals of V to Ni other than oxides and halides in our tests, it told rightly whether a magnet has a net moment or is an antiferromagnet in 82 of 96, made strong magnets' net moments 14% too large on average, and gave moments to 13 of 22 that have no magnetic order. Its competing phases and elements may have used any of our builds. Put on one zero, their energies agreed within 0.13 meV per atom in nine of ten, but about one magnetic run in fifty ended in another state."}, "notes": ["The moments are spins alone, and a site's is that within a sphere whose radius is about 0.4 of its atom's shortest bond.", "A label such as Ni1 counts that element's sites, in the structure's order.", "The values with spin–orbit coupling rest on a further run, with no atom moved and the spins started along c. All the others leave it out.", "The polarisation is averaged over about 0.1 eV.", "Moments that are too large can reverse the polarisation's sign, as they do in iron.", "r²SCAN puts the magnetic metals Cr, Fe and Co too low in energy beside many of their compounds, so one that has been made can seem unstable, most of all where that element is among its competing phases.", "In our tests r²SCAN made most magnetic metals' net moments too large, a few by over half. A weak moment can be several times too large, and even a large one may not be real."], "caution": "Some of these results are doubtful; see the notes after them.", "values": {"magnetic_order": "ferromagnetic", "kind_of_order_is_decided_in_this_method": true, "net_moment_μB_per_formula_unit": 3.5, "magnetisation_T": 0.28, "site_moments_μB": {"Cr": 2.6, "Ni1": -0.08, "Ni2": 0.21, "Ni3": 0.18}, "spin_polarisation_at_fermi_level_percent": 44, "with_spin_orbit": {"sizes_of_spin_moments_μB": {"Cr": 2.6, "Ni": {"from": 0.03, "to": 0.21}}, "net_spin_moment_μB_per_formula_unit": 3.6}, "without_it_on_the_same_k_points": {"sizes_of_spin_moments_μB": {"Cr": 2.6, "Ni": {"from": 0.03, "to": 0.22}}, "net_spin_moment_μB_per_formula_unit": 3.62}, "list_of_orders": [{"order": "parallel spins", "energy_meV_per_magnetic_atom": 0}, {"order": "spins opposed in none of the Cr–Cr pairs at 3.65 Å and half at 10.86 Å", "energy_meV_per_magnetic_atom": 7.8}, {"order": "spins opposed in none of the Cr–Cr pairs at 3.65 Å and all at 10.86 Å", "energy_meV_per_magnetic_atom": 18.4}, {"order": "spins opposed in all of the Cr–Cr pairs at 3.65 Å and none at 10.86 Å", "energy_meV_per_magnetic_atom": 69}]}, "structure": {"cell": {"a": 3.65, "c": 10.864}, "sites": [["Cr", "1a", 0, 0, 0], ["Ni", "1c", 0.5, 0.5, 0], ["Ni", "2e", 0, 0.5, 0.5], ["Ni", "2h", 0.5, 0.5, 0.3317], ["Ni", "4i", 0, 0.5, 0.1564], ["Sb", "2g", 0, 0, 0.3258]], "relaxed_in": "r²SCAN", "starting_structure": "a calculated one from the Alexandria database"}, "ground_state": {"method": "r²SCAN", "program": "dft", "energy_above_hull_meV_per_atom": 37}, "notes_on_the_results": {"notes": ["By their coarse meshes of k-points, the list's energies can be several meV off.", "This is the lowest state found from eight collinear starts. The list's distances and energies, per Cr, are from rougher runs with fewer k-points, on the structure relaxed from parallel spins. With the full k-points, and relaxed only where that promised a gain, the best other state of short period (spins opposed in none of the pairs at 3.65 Å and all at 10.86 Å) lies 19.0 meV per Cr higher. An order that turns over less often, as with two layers up and two down, or unevenly, as with one spin in four, lies closer to parallel spins, at +8.8 meV per Cr with the full k-points, but isn't counted as the best other state. The list leaves out further states, from +70 up."]}}